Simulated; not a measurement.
{"formula": "Sr2LaInSe4", "space_group": "P2/m", "property": "electric field gradients and quadrupole couplings", "method": {"name": "r²SCAN+rVV10", "program": "dft", "known_error": "In our tests on 74 crystals, 83 quadrupole couplings of various elements lay typically 10% from the measured ones, and within 25% four times in five, though small ones can be far off."}, "notes": ["The gradients are for atoms at rest. Vzz is the tensor's principal value of largest size. A coupling is the size of eQVzz/h, for the isotope's tabulated quadrupole moment Q (Stone, IAEA, INDC(NDS)-0833, 2021). A site's number counts its element's sites in the structure's order.", "Spin–orbit coupling is left out, which can move the gradients at and beside In. In our tests it moved some heavy elements' by next to nothing, and Bi's in Bi₂Se₃ by over half."], "caution": "Some of these results are doubtful; see the notes after them.", "structure": {"cell": {"a": 7.468, "b": 4.416, "c": 7.806, "beta": 108.85}, "sites": [["Sr", "1a", 0, 0, 0], ["Sr", "1f", 0, 0.5, 0.5], ["La", "1e", 0.5, 0.5, 0], ["In", "1g", 0.5, 0, 0.5], ["Se", "2m", 0.2561, 0, 0.7621], ["Se", "2n", 0.2491, 0.5, 0.232]], "relaxed_in": "r²SCAN+rVV10", "starting_structure": "a calculated one from the Alexandria database"}, "values": {"sites": {"Sr1": {"Vzz_1e21_V_per_m2": 1.15, "asymmetry": 0.66, "isotope": "87Sr", "quadrupole_coupling_size_MHz": 8.45, "highest_NQR_line_MHz": 1.36}, "Sr2": {"Vzz_1e21_V_per_m2": -1.66, "asymmetry": 0.15, "isotope": "87Sr", "quadrupole_coupling_size_MHz": 12.2, "highest_NQR_line_MHz": 2.04}, "La": {"Vzz_1e21_V_per_m2": -6.61, "asymmetry": 0.26, "isotope": "139La", "quadrupole_coupling_size_MHz": 32.9, "highest_NQR_line_MHz": 7.0}, "In": {"Vzz_1e21_V_per_m2": -0.69, "asymmetry": 0.84, "Vzz_axis": "at 72° to its shortest bond (to Se)", "isotope": "115In", "quadrupole_coupling_size_MHz": 12.8, "highest_NQR_line_MHz": 2.01}, "Se1": {"Vzz_1e21_V_per_m2": -1.8, "asymmetry": 0.46}, "Se2": {"Vzz_1e21_V_per_m2": 1.4, "asymmetry": 0.74}}}, "ground_state": {"method": "r²SCAN+rVV10", "program": "dft", "energy_above_hull_meV_per_atom": 109, "magnetic_order": "none"}, "notes_on_the_results": {"notes": ["By Löwdin's projections, In's p orbital along the axis of Vzz holds 0.37 electrons, and the two across it 0.36 each on average. These counts move charge from anions to cations, so they compare only between sites with like neighbours, and to about 0.03 electron. In our tests an imbalance of under 0.2 electron followed the gradient poorly.", "Where the asymmetry is near 1, Vzz's sign and axis say little.", "The remaining notes are on the crystal's structure and ground state.", "In r²SCAN+rVV10, a gap as narrow as this crystal's is often half the real one, or less."]}, "run_times": {"this_property": ["r²SCAN+rVV10 single point with electric field gradients (8 atoms, 168 k-points): 28 s on 4 vCPUs (AMD EPYC).", "r²SCAN+rVV10 single point (8 atoms, 168 k-points): 35 s on 4 vCPUs (AMD EPYC).", "Together these used 4.2 vCPU-minutes."]}}